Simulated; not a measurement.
{"material": "amorphous Hf₄₄Zr₃₂Al₁₆Ta₈ oxide", "nominal_atomic_percent": {"Al": 5.41, "Hf": 14.86, "O": 66.22, "Ta": 2.7, "Zr": 10.81}, "how_its_cells_were_made": "The learned potential PET-MAD-S 1.6 cooled 6 melts of about 100 atoms (starting temperature 4100 to 4400 K) at 90 to 280 K/ps, with its pressure corrected to DFT's, to 45% of their starting temperature, and then to 300 K in a few ps. VASP, in r²SCAN+rVV10 without spin, then relaxed each glass's atoms and volume at 0 K. Springs kept the hot anions from pairing. So fast a quench leaves more disorder than a real glass has, and the composition may really crystallise or unmix.", "cell": "Number 3 of 6. One cell's values scatter about the glass's.", "atoms_in_the_cell": {"Al": 5, "Hf": 15, "O": 67, "Ta": 3, "Zr": 11}, "structure": {"method": "A learned potential's quench, last relaxed in r²SCAN+rVV10 by our DFT code.", "cubic_cell_side_angstrom": 10.804, "positions_angstrom": {"Al": [[5.28, 3.73, 1.55], [8.74, 8.67, 7.0], [4.61, 0.99, 0.06], [2.77, 2.64, 8.01], [2.94, 8.43, 6.68]], "Hf": [[7.44, 8.54, 4.19], [8.88, 6.41, 2.26], [0.48, 8.91, 4.54], [9.66, 6.21, 5.42], [10.62, 3.69, 2.48], [0.51, 6.82, 8.03], [7.23, 6.19, 7.45], [6.04, 3.56, 9.17], [5.43, 8.99, 8.7], [9.03, 8.22, 9.82], [2.62, 2.3, 3.03], [0.79, 1.43, 10.71], [10.78, 0.4, 7.7], [2.13, 5.17, 5.25], [5.34, 5.97, 3.49]], "O": [[2.07, 1.33, 7.07], [5.18, 0.93, 6.03], [5.45, 7.21, 7.47], [1.65, 8.56, 7.88], [9.53, 7.68, 3.79], [7.93, 9.91, 5.84], [5.68, 7.75, 4.33], [1.51, 8.82, 2.76], [8.71, 6.63, 0.22], [0.87, 1.98, 4.49], [5.7, 4.67, 7.3], [4.02, 10.4, 9.89], [3.4, 1.07, 1.33], [6.29, 0.48, 0.39], [0.3, 10.52, 5.88], [8.21, 4.94, 6.07], [5.66, 5.49, 1.38], [7.96, 7.44, 5.92], [7.48, 7.96, 2.12], [2.86, 0.22, 3.61], [10.49, 5.26, 9.39], [9.34, 1.43, 6.44], [8.66, 4.42, 1.76], [7.47, 5.08, 9.14], [1.57, 4.21, 3.49], [4.13, 9.62, 7.16], [4.29, 4.95, 4.88], [7.42, 8.24, 8.44], [9.19, 2.41, 3.53], [1.31, 0.17, 9.15], [2.05, 5.72, 8.79], [0.43, 5.4, 6.44], [10.62, 3.39, 0.33], [6.65, 10.67, 8.43], [0.24, 8.02, 9.88], [9.54, 9.74, 8.2], [7.27, 2.19, 8.21], [10.15, 10.35, 3.59], [3.46, 2.34, 4.89], [2.88, 6.73, 6.42], [0.13, 5.74, 1.64], [7.66, 2.88, 10.52], [3.75, 7.7, 9.24], [8.28, 9.8, 0.08], [6.88, 2.69, 5.52], [5.85, 8.3, 10.72], [7.06, 10.23, 3.08], [2.81, 8.29, 0.77], [1.95, 2.81, 9.6], [5.1, 2.74, 0.03], [7.43, 5.92, 3.67], [4.74, 5.22, 9.73], [3.7, 3.62, 2.16], [2.95, 4.09, 6.94], [2.59, 5.75, 0.62], [9.27, 6.95, 8.02], [1.45, 10.42, 0.68], [4.53, 2.53, 8.11], [4.75, 9.61, 1.92], [1.25, 6.76, 4.25], [9.76, 4.94, 3.9], [2.4, 9.25, 5.28], [6.15, 3.69, 3.12], [9.89, 1.27, 9.59], [0.93, 2.01, 1.91], [3.81, 6.82, 2.56], [10.46, 8.01, 6.22]], "Ta": [[10.14, 1.07, 4.66], [2.89, 10.02, 1.96], [6.63, 9.58, 1.37]], "Zr": [[8.9, 4.56, 10.5], [3.99, 5.84, 7.95], [4.92, 3.17, 5.97], [7.12, 0.87, 6.62], [3.25, 0.33, 5.72], [2.17, 9.19, 9.78], [1.33, 4.7, 10.35], [4.41, 6.78, 0.35], [7.85, 0.95, 9.82], [1.82, 6.85, 2.24], [7.84, 3.88, 4.17]]}}, "density": {"method": "The volume that VASP's r²SCAN+rVV10 gave after the learned potential's quench.", "known_error": "It was 4% from the measured density (root mean square) in 45 oxide glasses and dense films.", "g_per_cm3": 7.15}, "thermal_conductivity": {"method": "Calculated by the harmonic theory of Allen and Feldman, in r²SCAN+rVV10 without spin, by our plane-wave PAW DFT code. That relaxed the cell's atoms again at its volume, to 0.003 eV/Å, and found its force constants by perturbation theory, at 500 eV and Γ. They were interpolated to 4×4×4 wavevectors, with the long-ranged forces of the Born charges. A mode's diffusivity sums its couplings to the others by the heat flux, and we gave that sum's delta function a Gaussian's standard deviation of 1.2 meV, which is four spacings of the lower half of the modes. The modes have Bose–Einstein statistics, and the structure is frozen at every temperature. Anharmonicity, the long free paths of sound waves, any electrons' heat and a film's interfaces are left out.", "known_error": "It usually reads low, and it failed its check on films. For about 55 bulk oxide glasses at room temperature, it gave a median 0.8 of the measured value, and 0.65 to 1.1 for eight in ten. About a quarter of those were measured as diffusivities, which we multiplied by our own heat capacities. For 19 oxide and nitride films the median was 0.8 too, but that range was 0.5 to 1.6, and it predicted the changes between one laboratory's films no better than assuming none. In–Zn and In–Ga–Zn oxides read 0.45 to 0.75, and no oxide of Hf or Zr could be checked. Other temperatures are nearly unchecked, and the cold values can be much lower still, as Si₃N₄'s was at 100 K.", "at_300_k_w_per_m_k": 0.864, "along_x_y_and_z_at_300_k_w_per_m_k": [0.872, 0.85, 0.87], "by_temperature_w_per_m_k": {"100 K": 0.39, "150 K": 0.562, "200 K": 0.695, "250 K": 0.793, "300 K": 0.864, "400 K": 0.954, "500 K": 1.0, "600 K": 1.03}}, "dielectric_response": {"method": "Perturbation theory in r²SCAN+rVV10 by our DFT code, on a shifted 2×2×2 mesh, with the ions' part from the harmonic modes at Γ. One soft mode can dominate that part in a cell.", "known_error": "These weren't themselves checked against measurements. In 356 oxide cells both constants were a median 2% above those of a method in VASP, whose static constant erred by about 25% against measured oxides. That one was 1.6 to 1.8 times too high for five of nine films with much La or Zr, and only 0.4 to 0.6 of the four highest measured constants, those of Nb₂O₅, SrTa₂O₆, LaLuO₃ and a bismuth borate.", "electronic_dielectric_constant": 4.23, "static_dielectric_constant": 18.4, "mean_born_charges_e": {"Al": 2.95, "Hf": 4.95, "O": -2.41, "Ta": 5.74, "Zr": 5.03}}, "notes_on_the_results": {"remarks": ["1 of the 6 melts showed Bragg peaks at first, and ended amorphous only when cooled again, faster."]}, "run_times": ["r²SCAN+rVV10 relaxation, perturbation theory with a field and Allen–Feldman sums in our DFT code (101 atoms): 709 s on 16 vCPUs (AMD EPYC)."]}